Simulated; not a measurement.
{"material": "amorphous Si₈₆Al₁₄ oxynitride with 84% N", "family": "silicate glasses and oxynitrides", "design": {"base": "Si", "second": "Al", "second_percent": 14, "third": null, "third_percent": 0, "fourth": null, "fourth_percent": 0, "nitrogen": 84}, "nominal_atomic_percent": {"Al": 5.93, "N": 48.39, "O": 9.22, "Si": 36.45}, "method": "One cell of this glass, which learned potentials quenched from the melt and DFT then relaxed. One cell's values scatter about the glass's. Springs kept the hot anions from pairing. So fast a quench leaves more disorder than a real glass has, and the composition may really crystallise or unmix. VASP then calculated the cells in r²SCAN+rVV10 at one k-point, without spin. A cell counts as relaxed if no force is over 0.15 eV/Å. A learned potential proposes how the ions follow a strain or a field, and directions in which it slides are pinned. That can leave one cell's modulus a fifth too high. The moduli are Voigt's averages, an upper bound. Neighbours are counted within 1.32 times the cation's usual distance to its three nearest anions, and their means are over the cations. The mean bond length averages each kind of bond's median. The formation energy is from the elements' crystals and molecules, whose runs had their own cutoff and k-meshes, with no correction. The electrons' responses are plain r²SCAN's. The spectrum is of independent electrons on a finer mesh, with the empty bands raised by HSE06's shift. Tauc's line is fitted where α is 30,000 to 200,000 per cm, and no gap is given where it ends well below the cells' lowest transitions. The index is at 633 nm, from ε∞ in a finite field, with that spectrum's dispersion.", "check_against_measurements": {"summary": "Against measurements on dense films and bulk glasses of oxides and oxynitrides, this method's mean error, and its root-mean-square error in a change, were: density 1% low and 5% (45 cases); Young's modulus 18% low and 21% (29 cases); index 1% high and 3% (34 cases); dielectric constant κ 3% low and 37% (76 cases); Tauc gap 13% low and 23% (31 cases, and 1 with no value). Over amorphous materials of all sorts, they were 1% high and 2% for 50 bond lengths, and 1% high and 13% for 53 coordination numbers. No formation energy or thermal conductivity was compared.", "properties": {"density": {"bar": "met", "least_change_taken_as_resolved": "12%"}, "Young's modulus": {"bar": "missed, with an error in a change of 21% (23% among films), against a bar of 11% and 64% for predicting no change", "least_change_taken_as_resolved": "26%"}, "refractive index": {"bar": "missed, with an error in a change of 4.1% among films, against a bar of 3.5% and 19% for predicting no change", "least_change_taken_as_resolved": "7%"}, "dielectric constant κ": {"bar": "missed, with an error in a change of 37% (45% among films), against a bar of 15% and 90% for predicting no change", "least_change_taken_as_resolved": "45%"}, "Tauc gap": {"bar": "missed, with an error in a change of 23%, against a bar of 9% and 39% for predicting no change", "least_change_taken_as_resolved": "26%"}, "mean bond length": {"bar": "missed, with an error in a change of 2.7% among films, against a bar of 2% and 22% for predicting no change", "least_change_taken_as_resolved": "4%"}, "mean coordination number": {"bar": "missed, with an error in a change of 13% (15% among films), against a bar of 10% and 69% for predicting no change", "least_change_taken_as_resolved": "17%"}}}, "atoms_in_the_cell": {"Al": 6, "N": 48, "O": 9, "Si": 36}, "density_g_per_cm3": 2.993, "youngs_modulus_gpa": 211.637, "mean_coordination": 3.976, "mean_bond_length_angstrom": 1.749, "formation_energy_ev_per_atom": -1.331, "bulk_modulus_gpa": 138.327, "shear_modulus_gpa": 84.995, "failures": [], "structure_from_the_learned_potential": {"cubic_cell_side_angstrom": 10.34, "positions_angstrom": {"Al": [[1.102, 1.98, 3.468], [4.06, 1.331, 4.283], [6.663, 1.843, 9.097], [7.426, 9.087, 9.31], [3.58, 6.989, 4.522], [5.911, 4.301, 3.596]], "N": [[8.549, 7.738, 10.012], [4.908, 4.583, 9.576], [5.709, 8.993, 6.378], [0.04, 8.095, 6.439], [5.003, 9.688, 1.36], [10.022, 0.827, 6.8], [3.103, 5.166, 4.481], [1.283, 1.13, 1.808], [2.557, 8.282, 5.281], [4.6, 4.418, 2.171], [3.474, 7.679, 0.188], [9.85, 2.618, 3.842], [8.116, 9.221, 7.588], [5.598, 8.902, 9.153], [2.426, 8.243, 8.069], [5.19, 2.531, 5.331], [2.716, 8.811, 2.77], [4.852, 7.478, 3.348], [7.154, 2.994, 3.744], [9.713, 5.367, 4.946], [1.485, 6.002, 6.541], [4.867, 1.992, 8.246], [9.26, 5.69, 7.674], [6.905, 0.734, 2.392], [0.956, 8.626, 0.967], [9.152, 9.881, 1.629], [4.981, 10.134, 4.002], [4.43, 6.656, 7.851], [2.084, 0.846, 4.753], [7.459, 8.633, 3.635], [8.514, 2.719, 8.942], [8.694, 2.409, 1.23], [2.373, 5.427, 9.328], [2.197, 0.963, 7.744], [8.464, 3.034, 6.087], [0.228, 9.444, 8.895], [9.148, 7.026, 2.48], [0.225, 9.39, 3.564], [3.977, 1.672, 2.394], [2.016, 5.938, 1.764], [3.077, 2.774, 10.192], [1.079, 3.223, 5.904], [3.174, 10.306, 9.765], [5.813, 2.23, 0.466], [8.308, 5.187, 0.02], [7.108, 1.317, 7.293], [3.323, 3.882, 7.239], [6.982, 5.81, 3.944]], "O": [[6.821, 6.463, 8.483], [8.875, 4.6, 2.488], [7.338, 0.523, 5.082], [5.934, 4.311, 7.152], [0.398, 6.641, 9.983], [0.34, 4.023, 0.207], [2.095, 3.367, 2.553], [6.696, 6.964, 1.509], [7.502, 0.378, 10.044]], "Si": [[5.391, 1.041, 1.647], [1.213, 5.387, 0.242], [5.601, 5.436, 8.279], [1.268, 1.473, 6.358], [4.84, 3.069, 6.925], [9.748, 9.467, 7.329], [9.064, 3.573, 10.306], [9.817, 3.616, 5.225], [2.294, 7.69, 1.48], [8.388, 6.151, 8.92], [2.616, 2.101, 1.45], [8.111, 0.799, 1.197], [3.321, 4.102, 8.986], [4.91, 3.634, 0.649], [0.511, 9.994, 1.883], [4.401, 9.056, 2.839], [10.254, 8.196, 10.042], [8.58, 3.029, 2.815], [6.652, 10.123, 3.758], [10.076, 6.289, 6.421], [4.36, 9.136, 10.274], [3.444, 1.423, 8.897], [8.72, 1.996, 7.418], [2.247, 4.577, 6.021], [1.926, 9.799, 8.66], [7.056, 2.301, 5.331], [1.818, 9.367, 4.194], [1.711, 7.692, 6.602], [2.982, 4.803, 2.759], [8.211, 6.597, 1.039], [9.06, 8.698, 2.953], [6.965, 10.066, 6.664], [6.496, 7.214, 3.148], [3.123, 6.944, 8.992], [8.704, 5.745, 3.623], [5.269, 8.164, 7.684]]}}, "structure_relaxed_by_dft": {"cubic_cell_side_angstrom": 10.334, "positions_angstrom": {"Al": [[1.113, 1.992, 3.463], [4.07, 1.339, 4.267], [6.657, 1.837, 9.091], [7.388, 9.054, 9.285], [3.585, 6.972, 4.527], [5.925, 4.294, 3.593]], "N": [[8.532, 7.719, 10.0], [4.896, 4.598, 9.566], [5.667, 9.02, 6.348], [0.049, 8.094, 6.456], [5.012, 9.683, 1.357], [10.008, 0.825, 6.794], [3.111, 5.151, 4.486], [1.285, 1.141, 1.807], [2.56, 8.276, 5.268], [4.618, 4.427, 2.175], [3.469, 7.677, 0.187], [9.856, 2.625, 3.84], [8.095, 9.214, 7.572], [5.558, 8.904, 9.117], [2.464, 8.266, 8.054], [5.18, 2.525, 5.33], [2.714, 8.831, 2.755], [4.842, 7.477, 3.344], [7.148, 2.973, 3.748], [9.712, 5.37, 4.947], [1.499, 6.008, 6.536], [4.862, 1.976, 8.248], [9.29, 5.671, 7.687], [6.921, 0.731, 2.384], [0.966, 8.627, 0.965], [9.158, 9.853, 1.605], [4.992, 10.138, 3.983], [4.42, 6.653, 7.83], [2.079, 0.853, 4.75], [7.46, 8.624, 3.626], [8.51, 2.697, 8.948], [8.702, 2.389, 1.229], [2.358, 5.426, 9.325], [2.175, 0.971, 7.745], [8.465, 3.034, 6.084], [0.223, 9.427, 8.894], [9.147, 7.009, 2.481], [0.23, 9.375, 3.56], [3.984, 1.68, 2.381], [2.022, 5.928, 1.768], [3.051, 2.764, 10.17], [1.077, 3.229, 5.918], [3.163, 10.31, 9.766], [5.818, 2.246, 0.463], [8.303, 5.163, 0.03], [7.095, 1.329, 7.27], [3.315, 3.869, 7.24], [6.976, 5.807, 3.955]], "O": [[6.838, 6.43, 8.481], [8.839, 4.587, 2.492], [7.341, 0.52, 5.079], [5.921, 4.303, 7.145], [0.386, 6.643, 10.013], [0.346, 4.01, 0.206], [2.11, 3.365, 2.564], [6.691, 6.952, 1.511], [7.474, 0.355, 10.032]], "Si": [[5.404, 1.049, 1.647], [1.209, 5.385, 0.251], [5.597, 5.445, 8.262], [1.258, 1.479, 6.354], [4.83, 3.054, 6.925], [9.73, 9.465, 7.331], [9.066, 3.557, 10.307], [9.814, 3.62, 5.228], [2.299, 7.685, 1.479], [8.391, 6.126, 8.919], [2.623, 2.102, 1.439], [8.115, 0.781, 1.181], [3.304, 4.102, 8.983], [4.954, 3.669, 0.652], [0.525, 9.99, 1.88], [4.401, 9.055, 2.832], [10.234, 8.2, 10.058], [8.575, 3.006, 2.818], [6.662, 10.118, 3.75], [10.081, 6.286, 6.426], [4.35, 9.138, 10.27], [3.427, 1.433, 8.897], [8.715, 2.0, 7.413], [2.253, 4.573, 6.024], [1.911, 9.803, 8.671], [7.048, 2.298, 5.347], [1.827, 9.368, 4.19], [1.723, 7.698, 6.597], [2.996, 4.802, 2.76], [8.206, 6.569, 1.046], [9.059, 8.687, 2.945], [6.945, 10.062, 6.65], [6.484, 7.204, 3.153], [3.119, 6.936, 8.991], [8.693, 5.736, 3.63], [5.155, 8.214, 7.642]]}}, "run_times": ["melt and quench on the learned potential PET-MAD-S 1.6 (with VASP's single points, to correct its pressure), 6 runs (99 to 104 atoms): 7,105 to 8,020 s each on 4 vCPUs (AMD EPYC).", "r²SCAN+rVV10 relaxation in VASP, 6 runs (99 to 104 atoms): 218 to 366 s each on 16 vCPUs (AMD EPYC).", "r²SCAN response to a field in VASP, 4 runs (99 atoms): 428 to 1,128 s each on 16 vCPUs (AMD EPYC, Intel Xeon).", "r²SCAN+rVV10 force constants in VASP, 4 runs (99 atoms): 441 to 851 s each on 16 vCPUs (AMD EPYC).", "r²SCAN+rVV10 elastic constants in VASP, 6 runs (99 to 104 atoms): 428 to 923 s each on 16 vCPUs (AMD EPYC, Intel Xeon).", "HSE06 levels in VASP, 4 runs (99 atoms): 77 to 220 s each on 16 vCPUs (AMD EPYC).", "r²SCAN optical spectrum in VASP, 4 runs (99 atoms): 255 to 506 s each on 16 vCPUs (AMD EPYC)."]}